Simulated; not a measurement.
{"material": "Zr on Ga₂AsSb(110)", "family": "semiconductors under one contact", "design": {"semiconductor": "Ga2AsSb", "face": "(110)", "contact": "Zr"}, "name": "Zr on Ga₂AsSb(110)", "semiconductor": "Ga2AsSb", "semiconductor_face": "(110)", "contact": "Zr", "contact_structure": "hcp", "contact_space_group": "P6_3/mmc", "spin": "none, so any magnetic order is left out", "terminating_element": null, "segregated_element": null, "method": "Periodic cells of alternating semiconductor and contact, each with two interfaces and its own orientation of the contact, which takes the strain. The learned potential PET-MAD chose each cell's endings and arrangement. Our DFT code then relaxed all but the semiconductor's middle in r²SCAN (PAW, 480 eV). A barrier joins r²SCAN's Fermi level to the bulk's HSE06 band edges through the electrostatic potential in that middle, with spin–orbit coupling in the valence edge. It and the interface energy are means of the cell's two interfaces. The interface energy is against the bulk semiconductor and the strained contact, whose strain energy is the learned potential's, at the chemical potentials given, which are in the middle of any range that is left free, and against the pure element for any added atoms. That with no reservoir has each cell at the potentials that favour it least, of those that the two crystals allow with the difference between the two mixed elements held as given. A relaxation has settled once its forces are under 0.12 eV/Å and the next step promises under 0.03 eV, or once they are under 0.35 eV/Å and two steps have gained under 0.03 eV.", "check_against_measurements": {"summary": "The calculated electron barriers were compared with 84 published values, for cleanly laid metals and a few silicides on 16 semiconductors, and their difference between two semiconductors under one contact was 0.42 eV off (root mean square), or 0.38 eV without two partly finished cases. Diamond, SiC, GaN and ZnO were then set aside, as their barriers had been 0.6 to 1.2 eV off in separate checks of changing the contact, and on the other eleven it was 0.30 eV off, against 0.58 eV for predicting none, with barriers that were 0.16 eV too low on average, and nearly 0.4 eV on ZnS, ZnTe and CdTe. The difference between two contacts on one III–V crystal was worse than predicting none, and so was that between two nitrides or other such compounds on Si or Ge. On Ge, counting a later comparison, six of the seven contacts that were calculated under 0.35 eV measure 0.49 to 0.60. The ordered alloys, InAs, GaSb, AlSb, AlP, BP, BAs, BeTe, CdSe, the polar faces of CdS, compound contacts on any of these but Si and Ge, hole barriers, interface energies and the effect of changing the face are unchecked.", "properties": {"electron barrier": {"bar": "missed, with an error in a change of 0.42 eV, against a bar of 0.40 and 1.50 for predicting no change, once two partly finished cases are counted", "least_change_taken_as_resolved": "0.45 eV"}}, "failed": {"a barrier's change between two contacts on one III–V crystal": "an error in a change of 0.22 eV, against a bar of 0.40 and 0.17 for predicting no change", "a barrier's change between two nitrides or other such compounds on Si or Ge": "an error in a change of 0.36 eV, against a bar of 0.40 and 0.26 for predicting no change"}}, "notes": ["arsenic's chemical potential is against its layers as r²SCAN relaxed them, which lie much further apart than in grey arsenic", "every interface is clean and at 0 K; the search lets the outer 3 to 4 Å of each crystal mix, which for a reactive metal can take up most or all of the contact, as that may be only 11 Å thick", "the search is short and can miss the lowest arrangement, and the barriers have no image lowering or band bending", "the k-mesh is shifted to leave out the zone's centre, so states at a band's very edge aren't sampled; a negative barrier means that the Fermi level lies in the band, and its size is rough", "VASP supplied the band edges' small steps from the k-mesh to the true extrema, and the spin–orbit shift", "the two mixed elements' chemical potentials differ as the energies of formation of GaAs and GaSb do, or as nearly as the contact allows", "Ga₂AsSb is an ordered crystal, which stands for the alloy with equal parts", "a parent compound's calculated gap is 0.2 to 0.4 eV too narrow, so this crystal's is probably narrower than the real alloy's"], "caution": "Some of these results are doubtful; see the notes after them.", "electron_barrier_eV": 0.1, "hole_barrier_eV": 0.31, "hse06_band_gap_eV": 0.41, "interface_energy_J_per_m2": -1.48, "interface_energy_with_no_reservoir_J_per_m2": -1.46, "values_are": "means over the cells", "cells_without_a_result": 0, "barrier_standard_error_eV": 0.07, "barrier_standard_error_is": "from the 0.14 eV by which such a contact's cells usually scatter", "chemical_potentials_against_the_elements_eV": {"Ga": -0.2, "As": -0.63, "Sb": -0.2, "Zr": 0.0}, "cells": [{"contact_face": "(10-11)", "contact_strains_percent": [3.5, -6.2], "area_angstrom2": 74.0, "formula": "As22Ga37Sb18Zr48", "electron_barrier_eV": 0.08, "hole_barrier_eV": 0.33, "interface_energy_J_per_m2": -1.64, "rough_electron_barriers_at_the_semiconductors_upper_and_lower_faces_from_the_field_in_its_middle_eV": [-0.02, 0.17], "k_mesh": [4, 4, 1], "largest_force_eV_per_angstrom": 0.048, "relaxation_settled": true, "thickest_mixed_layer_angstrom": 4.4, "contact_atoms": 48, "contact_atoms_over_3.6_angstrom_from_the_semiconductors": 18, "structure_from_the_learned_potential": {"lattice_angstrom": [[4.176, 5.905, 0.0], [-8.351, 5.905, 0.0], [0.674, -0.977, 39.922]], "species": ["Zr", "Zr", "Zr", "Zr", "Zr", "Zr", "Zr", "Zr", "As", "As", "Zr", "Zr", "Zr", "Zr", "Zr", "Zr", "Ga", "Sb", "As", "Ga", "Sb", "Zr", "Sb", "Zr", "Zr", "Zr", "Ga", "Ga", "Ga", "Ga", "As", "As", "Ga", "As", "Ga", "Ga", "Sb", "Ga", "Sb", "Ga", "Sb", "As", "Ga", "As", "Ga", "As", "Ga", "Ga", "Sb", "Ga", "Sb", "Ga", "Sb", "As", "Ga", "As", "Ga", "As", "Ga", "Ga", "Sb", "Ga", "Sb", "Ga", "Sb", "As", "Ga", "As", "Ga", "As", "Ga", "Ga", "Sb", "Ga", "Sb", "Ga", "Sb", "As", "As", "Ga", "As", "Ga", "Ga", "Sb", "Ga", "Ga", "Sb", "Ga", "Sb", "Ga", "Zr", "Zr", "Zr", "Zr", "Zr", "Zr", "As", "As", "As", "As", "Ga", "Zr", "Zr", "Zr", "Zr", "Zr", "Zr", "Zr", "Zr", "Zr", "Zr", "Zr", "Zr", "Zr", "Zr", "Zr", "Zr", "Zr", "Zr", "Zr", "Zr", "Zr", "Zr", "Zr", "Zr"], "cartesian_positions_angstrom": [[1.541, 1.971, -17.866], [-0.73, 7.887, -17.724], [-3.625, 7.834, -17.61], [-6.539, 5.024, -17.547], [-1.713, 1.84, -17.199], [-0.481, 4.844, -17.297], [-3.518, 4.776, -16.886], [2.962, 4.553, -16.972], [0.856, 3.149, -15.525], [0.223, 8.358, -15.243], [-2.327, 9.662, -15.103], [-5.146, 7.198, -15.116], [-1.965, 6.648, -14.818], [0.16, 0.574, -14.898], [1.214, 5.904, -14.636], [-1.577, 3.519, -14.412], [-3.988, 4.842, -14.067], [-4.973, 9.843, -13.777], [-1.482, 1.393, -12.754], [-2.687, 8.474, -12.638], [-6.208, 5.769, -12.701], [1.037, 2.668, -12.666], [-0.656, 5.38, -12.363], [0.149, 8.277, -12.274], [-3.444, 6.066, -11.675], [1.965, 5.098, -11.116], [-4.801, 8.465, -11.002], [0.069, 0.746, -10.709], [-2.094, 4.036, -10.224], [-1.746, 8.975, -9.97], [-4.312, 4.973, -9.44], [-3.951, 10.41, -9.532], [1.674, 7.524, -9.948], [0.08, 4.656, -9.176], [-7.061, 8.506, -9.65], [-4.084, 5.94, -7.209], [-2.039, 7.568, -7.495], [-4.155, 11.641, -7.285], [-6.278, 7.402, -7.366], [-0.014, 5.934, -7.111], [2.137, 7.375, -7.338], [-4.176, 4.429, -5.22], [-2.088, 8.96, -5.22], [-4.176, 10.334, -5.22], [2.088, 3.055, -5.22], [0.0, 4.429, -5.22], [-2.088, 3.055, -5.22], [-4.176, 5.803, -3.132], [-2.088, 7.381, -3.132], [-4.176, 11.708, -3.132], [-6.264, 7.381, -3.132], [0.0, 5.803, -3.132], [2.088, 7.381, -3.132], [-4.176, 4.429, -1.044], [-2.088, 8.96, -1.044], [-4.176, 10.334, -1.044], [2.088, 3.055, -1.044], [0.0, 4.429, -1.044], [-2.088, 3.055, -1.044], [-4.176, 5.803, 1.044], [-2.088, 7.381, 1.044], [-4.176, 11.708, 1.044], [-6.264, 7.381, 1.044], [0.0, 5.803, 1.044], [2.088, 7.381, 1.044], [-4.176, 4.429, 3.132], [-2.088, 8.96, 3.132], [-4.176, 10.334, 3.132], [2.088, 3.055, 3.132], [0.0, 4.429, 3.132], [-2.088, 3.055, 3.132], [-4.176, 5.803, 5.22], [-2.088, 7.381, 5.22], [-4.176, 11.708, 5.22], [-6.264, 7.381, 5.22], [0.0, 5.803, 5.22], [2.088, 7.381, 5.22], [-4.157, 4.42, 7.254], [-4.191, 10.334, 7.284], [2.053, 3.119, 7.234], [0.011, 4.513, 7.378], [-2.05, 3.073, 7.298], [-2.057, 8.907, 7.38], [-6.352, 7.119, 9.19], [3.81, 5.722, 9.39], [-4.089, 5.618, 9.406], [-2.144, 7.615, 9.723], [0.21, 5.189, 9.871], [-2.263, 2.213, 9.789], [-5.274, 9.235, 10.452], [0.339, 2.574, 11.338], [-2.338, 4.758, 11.386], [2.346, 5.7, 11.741], [-0.088, 7.534, 11.895], [-5.149, 6.613, 12.045], [-3.145, 9.343, 12.181], [-4.778, 4.032, 12.768], [-7.735, 6.1, 12.801], [-5.999, 9.166, 13.07], [-2.505, 6.801, 13.106], [-1.599, 2.749, 13.219], [-0.019, 4.981, 13.976], [-3.13, 4.714, 14.762], [3.3, 5.001, 14.904], [-6.127, 5.174, 14.947], [0.745, 1.986, 14.931], [-4.383, 7.831, 15.01], [-1.26, 8.062, 15.113], [1.562, 7.348, 15.302], [-3.245, 9.598, 17.33], [1.938, 3.822, 17.409], [-4.125, 3.634, 17.446], [-1.09, 3.775, 16.992], [-2.858, 6.475, 17.5], [-5.998, 6.627, 17.652], [0.254, 6.462, 17.833], [3.422, 6.587, 17.625], [-4.656, 8.34, 19.855], [0.466, 2.391, 19.849], [-1.603, 8.222, 19.734], [-2.57, 2.363, 20.083], [-4.369, 5.164, 20.028], [-3.411, 11.082, 20.085], [-1.295, 5.045, 20.004], [1.902, 5.122, 20.348]]}, "structure_relaxed_in_r2scan": {"lattice_angstrom": [[4.176, 5.905, 0.0], [-8.351, 5.905, 0.0], [0.859, -0.892, 39.877]], "species": ["Zr", "Zr", "Zr", "Zr", "Zr", "Zr", "Zr", "Zr", "As", "As", "Zr", "Zr", "Zr", "Zr", "Zr", "Zr", "Ga", "Sb", "As", "Ga", "Sb", "Zr", "Sb", "Zr", "Zr", "Zr", "Ga", "Ga", "Ga", "Ga", "As", "As", "Ga", "As", "Ga", "Ga", "Sb", "Ga", "Sb", "Ga", "Sb", "As", "Ga", "As", "Ga", "As", "Ga", "Ga", "Sb", "Ga", "Sb", "Ga", "Sb", "As", "Ga", "As", "Ga", "As", "Ga", "Ga", "Sb", "Ga", "Sb", "Ga", "Sb", "As", "Ga", "As", "Ga", "As", "Ga", "Ga", "Sb", "Ga", "Sb", "Ga", "Sb", "As", "As", "Ga", "As", "Ga", "Ga", "Sb", "Ga", "Ga", "Sb", "Ga", "Sb", "Ga", "Zr", "Zr", "Zr", "Zr", "Zr", "Zr", "As", "As", "As", "As", "Ga", "Zr", "Zr", "Zr", "Zr", "Zr", "Zr", "Zr", "Zr", "Zr", "Zr", "Zr", "Zr", "Zr", "Zr", "Zr", "Zr", "Zr", "Zr", "Zr", "Zr", "Zr", "Zr", "Zr", "Zr"], "cartesian_positions_angstrom": [[1.598, 1.893, -17.837], [-0.757, 7.867, -17.718], [-3.622, 7.86, -17.62], [-6.523, 4.855, -17.597], [-1.724, 1.869, -17.204], [-0.481, 4.803, -17.322], [-3.51, 4.801, -16.885], [2.942, 4.555, -16.989], [0.821, 3.131, -15.568], [0.205, 8.367, -15.256], [-2.356, 9.649, -15.04], [-5.151, 7.211, -15.103], [-1.98, 6.638, -14.784], [0.2, 0.536, -14.955], [1.21, 5.887, -14.715], [-1.582, 3.507, -14.442], [-4.014, 4.818, -14.102], [-5.001, 9.842, -13.759], [-1.474, 1.348, -12.817], [-2.668, 8.437, -12.563], [-6.208, 5.835, -12.69], [0.977, 2.664, -12.737], [-0.619, 5.328, -12.397], [0.135, 8.23, -12.271], [-3.413, 5.984, -11.713], [1.988, 5.078, -11.175], [-4.818, 8.45, -11.03], [-0.037, 0.812, -10.601], [-2.085, 3.966, -10.23], [-1.689, 8.931, -9.911], [-4.309, 4.992, -9.462], [-3.897, 10.41, -9.54], [1.558, 7.462, -9.926], [0.109, 4.561, -9.195], [-6.96, 8.455, -9.621], [-4.08, 5.934, -7.208], [-2.011, 7.547, -7.48], [-4.16, 11.618, -7.305], [-6.278, 7.37, -7.323], [0.015, 5.889, -7.145], [2.138, 7.383, -7.337], [-4.176, 4.429, -5.22], [-2.088, 8.96, -5.22], [-4.176, 10.334, -5.22], [2.088, 3.055, -5.22], [0.0, 4.429, -5.22], [-2.088, 3.055, -5.22], [-4.176, 5.803, -3.132], [-2.088, 7.381, -3.132], [-4.176, 11.708, -3.132], [-6.264, 7.381, -3.132], [0.0, 5.803, -3.132], [2.088, 7.381, -3.132], [-4.176, 4.429, -1.044], [-2.088, 8.96, -1.044], [-4.176, 10.334, -1.044], [2.088, 3.055, -1.044], [0.0, 4.429, -1.044], [-2.088, 3.055, -1.044], [-4.176, 5.803, 1.044], [-2.088, 7.381, 1.044], [-4.176, 11.708, 1.044], [-6.264, 7.381, 1.044], [0.0, 5.803, 1.044], [2.088, 7.381, 1.044], [-4.176, 4.429, 3.132], [-2.088, 8.96, 3.132], [-4.176, 10.334, 3.132], [2.088, 3.055, 3.132], [0.0, 4.429, 3.132], [-2.088, 3.055, 3.132], [-4.176, 5.803, 5.22], [-2.088, 7.381, 5.22], [-4.176, 11.708, 5.22], [-6.264, 7.381, 5.22], [0.0, 5.803, 5.22], [2.088, 7.381, 5.22], [-4.182, 4.412, 7.249], [-4.21, 10.294, 7.242], [2.001, 3.107, 7.236], [-0.017, 4.542, 7.385], [-2.06, 3.069, 7.318], [-2.074, 8.886, 7.394], [-6.415, 7.142, 9.196], [3.691, 5.748, 9.278], [-4.186, 5.601, 9.413], [-2.125, 7.628, 9.779], [0.208, 5.251, 9.878], [-2.229, 2.272, 9.854], [-5.287, 9.266, 10.442], [0.338, 2.717, 11.358], [-2.35, 4.893, 11.367], [2.351, 5.727, 11.689], [-0.044, 7.63, 11.956], [-5.137, 6.689, 12.036], [-3.152, 9.395, 12.165], [-4.789, 4.131, 12.742], [-7.746, 6.154, 12.748], [-5.986, 9.256, 13.08], [-2.47, 6.859, 13.144], [-1.598, 2.924, 13.171], [-0.006, 5.073, 14.082], [-3.158, 4.764, 14.766], [3.269, 5.091, 14.907], [-6.167, 5.239, 14.899], [0.792, 2.034, 14.898], [-4.355, 7.943, 14.989], [-1.197, 8.154, 15.126], [1.63, 7.498, 15.229], [-3.124, 9.605, 17.345], [2.092, 3.781, 17.436], [-3.992, 3.647, 17.441], [-1.005, 3.71, 17.009], [-2.686, 6.495, 17.494], [-5.805, 6.58, 17.685], [0.503, 6.465, 17.744], [3.614, 6.55, 17.604], [-4.458, 8.298, 19.835], [0.665, 2.398, 19.839], [-1.403, 8.231, 19.639], [-2.408, 2.403, 20.073], [-4.146, 5.176, 20.016], [-3.187, 11.117, 20.088], [-1.059, 5.09, 19.86], [2.102, 5.222, 20.264]]}}, {"contact_face": "(0001)", "contact_strains_percent": [5.1, 3.0], "area_angstrom2": 98.6, "formula": "As28Ga52Sb24Zr61", "electron_barrier_eV": 0.07, "hole_barrier_eV": 0.34, "interface_energy_J_per_m2": -1.67, "k_mesh": [4, 2, 1], "largest_force_eV_per_angstrom": 0.118, "relaxation_settled": true, "thickest_mixed_layer_angstrom": 4.3, "contact_atoms": 61, "contact_atoms_over_3.6_angstrom_from_the_semiconductors": 19, "structure_from_the_learned_potential": {"lattice_angstrom": [[0.0, 5.905, 0.0], [-16.703, 0.0, 0.0], [4.023, -1.142, 40.033]], "species": ["Zr", "Zr", "Zr", "Zr", "Zr", "Zr", "Zr", "Zr", "Zr", "Zr", "As", "Ga", "Zr", "As", "Zr", "Ga", "As", "Ga", "Zr", "Zr", "Zr", "Zr", "Sb", "Zr", "Zr", "Zr", "Zr", "As", "Ga", "Zr", "Sb", "Sb", "Ga", "Ga", "Ga", "Ga", "Sb", "As", "Ga", "As", "Ga", "As", "Ga", "As", "Ga", "Ga", "Ga", "Ga", "Ga", "Sb", "Sb", "Sb", "Sb", "As", "Ga", "As", "Ga", "As", "Ga", "As", "Ga", "Ga", "Sb", "Ga", "Sb", "Ga", "Sb", "Ga", "Sb", "As", "Ga", "As", "Ga", "As", "Ga", "As", "Ga", "Ga", "Sb", "Ga", "Sb", "Ga", "Sb", "Ga", "Sb", "As", "Ga", "As", "Ga", "As", "Ga", "As", "Ga", "Ga", "Sb", "Ga", "Sb", "Ga", "Sb", "Ga", "Sb", "As", "As", "As", "As", "Ga", "Ga", "Ga", "Ga", "Ga", "Ga", "Sb", "Ga", "Zr", "Ga", "Sb", "Sb", "Zr", "Sb", "Zr", "Zr", "Zr", "Zr", "Ga", "Zr", "Zr", "Zr", "Zr", "Ga", "Ga", "Ga", "As", "As", "As", "As", "Zr", "Zr", "Zr", "Zr", "Zr", "Zr", "Zr", "Zr", "Zr", "Zr", "Zr", "Zr", "Zr", "Zr", "Zr", "Zr", "Zr", "Zr", "Zr", "Zr", "Zr", "Zr", "Zr", "Zr", "Zr", "Zr", "Zr", "Zr", "Zr", "Zr"], "cartesian_positions_angstrom": [[-8.158, 2.981, -18.091], [-15.52, 5.671, -18.092], [-3.324, 1.385, -17.657], [-2.891, 4.291, -18.127], [-9.471, 5.919, -17.175], [-0.083, 2.832, -17.556], [-13.427, 3.122, -17.405], [-12.546, 6.116, -17.121], [-6.179, 5.906, -17.26], [-10.458, 2.892, -16.084], [-15.134, 1.437, -15.843], [-7.98, 4.336, -15.51], [-1.088, 5.814, -15.879], [-7.898, 1.602, -15.469], [-5.384, 3.0, -15.843], [-2.075, 2.85, -15.664], [-3.953, 5.379, -15.692], [-12.394, 4.586, -14.844], [-15.03, 4.467, -15.22], [-12.982, 1.545, -14.194], [-10.017, 6.019, -14.008], [-6.245, 5.815, -13.899], [-10.817, 3.188, -13.019], [-3.433, 1.347, -13.807], [-0.055, 1.799, -13.619], [-2.707, 4.307, -13.408], [-7.958, 3.025, -13.053], [-0.026, 4.694, -13.251], [-5.259, 3.302, -13.031], [-13.327, 4.713, -12.166], [-14.387, 1.631, -11.626], [-8.302, 5.938, -11.644], [-11.25, 0.88, -11.34], [-4.279, 5.648, -11.498], [-6.006, 1.524, -11.418], [-16.624, 6.026, -11.159], [-2.076, 1.734, -11.366], [-12.42, 4.514, -9.513], [-10.644, 2.736, -9.655], [-8.443, 4.236, -9.471], [-14.5, 3.154, -9.402], [-16.646, 4.494, -9.258], [-6.234, 2.989, -9.49], [-4.236, 4.504, -9.312], [-2.121, 3.24, -9.255], [-12.481, 5.793, -7.331], [-8.388, 5.719, -7.354], [-16.671, 5.883, -7.222], [-4.23, 5.869, -7.246], [-10.412, 1.477, -7.342], [-14.561, 1.508, -7.346], [-6.34, 1.484, -7.337], [-2.095, 1.5, -7.293], [-12.527, 4.429, -5.22], [-14.615, 3.055, -5.22], [-8.351, 4.429, -5.22], [-10.439, 3.055, -5.22], [-4.176, 4.429, -5.22], [-6.264, 3.055, -5.22], [-16.703, 4.429, -5.22], [-2.088, 3.055, -5.22], [-12.527, 5.803, -3.132], [-14.615, 1.476, -3.132], [-8.351, 5.803, -3.132], [-10.439, 1.476, -3.132], [-4.176, 5.803, -3.132], [-6.264, 1.476, -3.132], [-16.703, 5.803, -3.132], [-2.088, 1.476, -3.132], [-12.527, 4.429, -1.044], [-14.615, 3.055, -1.044], [-8.351, 4.429, -1.044], [-10.439, 3.055, -1.044], [-4.176, 4.429, -1.044], [-6.264, 3.055, -1.044], [-16.703, 4.429, -1.044], [-2.088, 3.055, -1.044], [-12.527, 5.803, 1.044], [-14.615, 1.476, 1.044], [-8.351, 5.803, 1.044], [-10.439, 1.476, 1.044], [-4.176, 5.803, 1.044], [-6.264, 1.476, 1.044], [-16.703, 5.803, 1.044], [-2.088, 1.476, 1.044], [-12.527, 4.429, 3.132], [-14.615, 3.055, 3.132], [-8.351, 4.429, 3.132], [-10.439, 3.055, 3.132], [-4.176, 4.429, 3.132], [-6.264, 3.055, 3.132], [-16.703, 4.429, 3.132], [-2.088, 3.055, 3.132], [-12.527, 5.803, 5.22], [-14.615, 1.476, 5.22], [-8.351, 5.803, 5.22], [-10.439, 1.476, 5.22], [-4.176, 5.803, 5.22], [-6.264, 1.476, 5.22], [-16.703, 5.803, 5.22], [-2.088, 1.476, 5.22], [-4.003, 4.478, 7.244], [-12.58, 4.454, 7.309], [-8.307, 4.399, 7.213], [-0.097, 4.339, 7.315], [-14.701, 3.106, 7.268], [-10.426, 3.107, 7.3], [-6.289, 2.877, 7.554], [-2.11, 2.791, 7.47], [-2.533, 6.363, 8.755], [-12.659, 5.877, 9.333], [-14.901, 1.615, 9.432], [-0.223, 5.332, 9.609], [-4.243, 3.33, 9.578], [-7.544, 5.039, 9.477], [-10.126, 1.898, 9.677], [-4.754, 0.449, 10.343], [-7.144, 2.108, 10.244], [-1.689, 2.532, 10.953], [-10.514, 4.792, 10.848], [-12.641, 2.032, 11.283], [-15.802, 3.558, 11.903], [-2.369, 5.301, 11.888], [-13.269, 4.807, 11.713], [-15.867, 0.62, 12.017], [-6.718, 4.792, 12.049], [-4.194, 2.155, 12.747], [-9.492, 1.746, 12.538], [-6.881, 2.128, 12.996], [-11.815, 0.265, 13.316], [-1.447, 1.595, 13.617], [-9.264, 4.913, 13.231], [-14.087, 2.11, 13.686], [-4.514, 5.024, 13.652], [-0.351, 4.867, 13.904], [-11.56, 3.286, 14.167], [-2.551, 3.828, 15.187], [-16.175, 2.605, 15.35], [-6.997, 0.263, 15.008], [-3.608, 0.903, 15.633], [-14.297, -0.85, 14.614], [-8.534, 3.168, 15.158], [-5.564, 3.218, 15.513], [-0.246, -0.206, 16.518], [-10.229, 0.373, 15.523], [-2.67, 5.507, 17.983], [-1.406, 2.654, 17.787], [-5.64, 5.182, 17.967], [-4.367, 2.155, 18.584], [-8.546, 5.038, 17.673], [-7.456, 1.948, 17.757], [-11.914, 5.216, 17.93], [-10.609, 2.555, 17.323], [-14.702, 4.203, 17.679], [-13.452, 1.631, 16.506], [-1.568, 1.759, 20.806], [-0.349, -1.104, 19.797], [-6.55, 3.328, 20.579], [-3.685, -1.323, 20.354], [-9.453, 3.594, 19.932], [-7.087, 0.458, 20.6], [-12.66, 2.513, 19.513], [-10.156, 0.696, 19.91], [-15.56, 1.546, 19.001], [-13.873, -0.585, 20.423]]}, "structure_relaxed_in_r2scan": {"lattice_angstrom": [[0.0, 5.905, 0.0], [-16.703, 0.0, 0.0], [4.173, -1.201, 39.95]], "species": ["Zr", "Zr", "Zr", "Zr", "Zr", "Zr", "Zr", "Zr", "Zr", "Zr", "As", "Ga", "Zr", "As", "Zr", "Ga", "As", "Ga", "Zr", "Zr", "Zr", "Zr", "Sb", "Zr", "Zr", "Zr", "Zr", "As", "Ga", "Zr", "Sb", "Sb", "Ga", "Ga", "Ga", "Ga", "Sb", "As", "Ga", "As", "Ga", "As", "Ga", "As", "Ga", "Ga", "Ga", "Ga", "Ga", "Sb", "Sb", "Sb", "Sb", "As", "Ga", "As", "Ga", "As", "Ga", "As", "Ga", "Ga", "Sb", "Ga", "Sb", "Ga", "Sb", "Ga", "Sb", "As", "Ga", "As", "Ga", "As", "Ga", "As", "Ga", "Ga", "Sb", "Ga", "Sb", "Ga", "Sb", "Ga", "Sb", "As", "Ga", "As", "Ga", "As", "Ga", "As", "Ga", "Ga", "Sb", "Ga", "Sb", "Ga", "Sb", "Ga", "Sb", "As", "As", "As", "As", "Ga", "Ga", "Ga", "Ga", "Ga", "Ga", "Sb", "Ga", "Zr", "Ga", "Sb", "Sb", "Zr", "Sb", "Zr", "Zr", "Zr", "Zr", "Ga", "Zr", "Zr", "Zr", "Zr", "Ga", "Ga", "Ga", "As", "As", "As", "As", "Zr", "Zr", "Zr", "Zr", "Zr", "Zr", "Zr", "Zr", "Zr", "Zr", "Zr", "Zr", "Zr", "Zr", "Zr", "Zr", "Zr", "Zr", "Zr", "Zr", "Zr", "Zr", "Zr", "Zr", "Zr", "Zr", "Zr", "Zr", "Zr", "Zr"], "cartesian_positions_angstrom": [[-8.223, 2.911, -18.21], [-15.635, 5.758, -18.1], [-3.346, 1.514, -17.73], [-3.028, 4.391, -17.889], [-9.637, 5.857, -17.156], [-0.139, 2.883, -17.566], [-13.528, 3.148, -17.504], [-12.698, 6.128, -17.217], [-6.264, 5.949, -17.314], [-10.453, 2.853, -16.077], [-15.157, 1.447, -15.868], [-7.969, 4.333, -15.603], [-1.124, 5.935, -15.861], [-7.952, 1.613, -15.542], [-5.377, 3.041, -15.736], [-2.056, 2.884, -15.62], [-4.13, 5.647, -15.659], [-12.355, 4.65, -14.917], [-15.005, 4.445, -15.278], [-13.025, 1.652, -14.228], [-9.984, 6.035, -14.02], [-6.354, 5.867, -13.857], [-10.826, 3.241, -13.02], [-3.509, 1.518, -13.727], [-0.069, 1.825, -13.627], [-2.712, 4.462, -13.494], [-7.954, 3.004, -13.125], [-0.006, 4.707, -13.282], [-5.247, 3.485, -12.875], [-13.3, 4.793, -12.203], [-14.428, 1.688, -11.679], [-8.325, 6.072, -11.594], [-11.203, 0.911, -11.364], [-4.372, 5.648, -11.461], [-5.976, 1.599, -11.433], [-16.581, 5.973, -11.156], [-2.07, 1.611, -11.328], [-12.423, 4.508, -9.52], [-10.62, 2.736, -9.642], [-8.446, 4.241, -9.446], [-14.502, 3.145, -9.41], [-16.639, 4.465, -9.241], [-6.254, 2.986, -9.464], [-4.238, 4.49, -9.293], [-2.109, 3.224, -9.272], [-12.466, 5.778, -7.332], [-8.393, 5.698, -7.37], [-16.667, 5.88, -7.224], [-4.214, 5.869, -7.244], [-10.41, 1.472, -7.327], [-14.544, 1.495, -7.348], [-6.333, 1.462, -7.319], [-2.088, 1.502, -7.295], [-12.527, 4.429, -5.22], [-14.615, 3.055, -5.22], [-8.351, 4.429, -5.22], [-10.439, 3.055, -5.22], [-4.176, 4.429, -5.22], [-6.264, 3.055, -5.22], [-16.703, 4.429, -5.22], [-2.088, 3.055, -5.22], [-12.527, 5.803, -3.132], [-14.615, 1.476, -3.132], [-8.351, 5.803, -3.132], [-10.439, 1.476, -3.132], [-4.176, 5.803, -3.132], [-6.264, 1.476, -3.132], [-16.703, 5.803, -3.132], [-2.088, 1.476, -3.132], [-12.527, 4.429, -1.044], [-14.615, 3.055, -1.044], [-8.351, 4.429, -1.044], [-10.439, 3.055, -1.044], [-4.176, 4.429, -1.044], [-6.264, 3.055, -1.044], [-16.703, 4.429, -1.044], [-2.088, 3.055, -1.044], [-12.527, 5.803, 1.044], [-14.615, 1.476, 1.044], [-8.351, 5.803, 1.044], [-10.439, 1.476, 1.044], [-4.176, 5.803, 1.044], [-6.264, 1.476, 1.044], [-16.703, 5.803, 1.044], [-2.088, 1.476, 1.044], [-12.527, 4.429, 3.132], [-14.615, 3.055, 3.132], [-8.351, 4.429, 3.132], [-10.439, 3.055, 3.132], [-4.176, 4.429, 3.132], [-6.264, 3.055, 3.132], [-16.703, 4.429, 3.132], [-2.088, 3.055, 3.132], [-12.527, 5.803, 5.22], [-14.615, 1.476, 5.22], [-8.351, 5.803, 5.22], [-10.439, 1.476, 5.22], [-4.176, 5.803, 5.22], [-6.264, 1.476, 5.22], [-16.703, 5.803, 5.22], [-2.088, 1.476, 5.22], [-4.145, 4.388, 7.172], [-12.569, 4.44, 7.307], [-8.298, 4.444, 7.286], [-0.077, 4.397, 7.316], [-14.697, 3.116, 7.253], [-10.398, 3.111, 7.32], [-6.254, 2.862, 7.509], [-2.108, 2.9, 7.37], [-2.223, 6.857, 9.039], [-12.709, 5.899, 9.312], [-14.89, 1.687, 9.444], [-0.17, 5.384, 9.625], [-4.152, 3.48, 9.564], [-7.909, 5.488, 9.517], [-10.055, 1.657, 9.586], [-4.651, 0.54, 10.265], [-7.025, 2.299, 10.206], [-1.647, 2.764, 11.012], [-10.543, 4.576, 10.696], [-12.575, 2.061, 11.245], [-15.724, 3.593, 11.915], [-2.378, 5.431, 11.991], [-13.236, 4.844, 11.706], [-15.784, 0.658, 12.036], [-6.692, 4.883, 11.949], [-4.158, 2.312, 12.701], [-9.477, 1.749, 12.448], [-6.85, 2.245, 12.928], [-11.782, 0.285, 13.283], [-1.434, 1.788, 13.592], [-9.303, 4.957, 13.094], [-14.016, 2.082, 13.69], [-4.522, 5.08, 13.661], [-0.332, 4.877, 13.904], [-11.532, 3.28, 14.094], [-2.582, 3.964, 15.322], [-16.112, 2.604, 15.314], [-7.043, 0.293, 14.836], [-3.571, 1.041, 15.582], [-14.195, -0.874, 14.614], [-8.569, 3.177, 15.01], [-5.638, 3.296, 15.457], [-0.037, -0.217, 16.492], [-10.195, 0.191, 15.489], [-2.425, 5.871, 18.04], [-1.184, 2.884, 17.77], [-5.397, 5.564, 17.971], [-4.183, 2.5, 18.364], [-8.284, 4.872, 17.53], [-7.432, 1.907, 17.564], [-11.877, 4.985, 17.777], [-10.516, 2.378, 17.234], [-14.677, 4.037, 17.65], [-13.378, 1.472, 16.517], [-1.498, 1.83, 20.844], [-0.28, -1.08, 19.775], [-6.586, 3.542, 20.178], [-3.713, -1.275, 20.308], [-9.634, 3.403, 19.759], [-6.879, 0.624, 20.769], [-12.562, 2.264, 19.441], [-9.879, 0.432, 19.766], [-15.535, 1.562, 19.167], [-13.811, -0.783, 20.296]]}}, {"contact_face": "(10-11)", "contact_strains_percent": [3.0, 0.6], "area_angstrom2": 98.6, "formula": "As28Ga52Sb24Zr59", "electron_barrier_eV": 0.14, "hole_barrier_eV": 0.27, "interface_energy_J_per_m2": -1.34, "depth_of_the_deepest_atom_whose_bonding_differs_from_the_bulks_angstrom": 4.0, "k_mesh": [4, 4, 1], "largest_force_eV_per_angstrom": 0.042, "relaxation_settled": true, "thickest_mixed_layer_angstrom": 4.9, "contact_atoms": 59, "contact_atoms_over_3.6_angstrom_from_the_semiconductors": 16, "structure_from_the_learned_potential": {"lattice_angstrom": [[8.351, 5.905, 0.0], [-8.351, 5.905, 0.0], [-4.791, -1.715, 39.184]], "species": ["Zr", "Zr", "Zr", "Zr", "Zr", "Zr", "Zr", "Zr", "Zr", "Zr", "Ga", "As", "As", "Zr", "As", "Ga", "As", "Zr", "Zr", "Zr", "Zr", "Zr", "Zr", "Zr", "Sb", "Ga", "Ga", "Zr", "Ga", "Ga", "Sb", "Sb", "Ga", "Sb", "As", "Ga", "As", "As", "As", "Ga", "Ga", "Ga", "Ga", "Ga", "Ga", "Ga", "Sb", "Sb", "Sb", "Sb", "As", "Ga", "As", "Ga", "As", "Ga", "As", "Ga", "Ga", "Sb", "Ga", "Sb", "Ga", "Sb", "Ga", "Sb", "As", "Ga", "As", "Ga", "As", "Ga", "As", "Ga", "Ga", "Sb", "Ga", "Sb", "Ga", "Sb", "Ga", "Sb", "As", "Ga", "As", "Ga", "As", "Ga", "As", "Ga", "Ga", "Sb", "Ga", "Sb", "Ga", "Sb", "Ga", "Sb", "As", "As", "Ga", "Ga", "As", "As", "Ga", "Ga", "Ga", "Ga", "Sb", "Sb", "Zr", "Ga", "Ga", "Ga", "Sb", "As", "Sb", "Zr", "Zr", "Zr", "Zr", "Zr", "Zr", "Zr", "Zr", "Ga", "Ga", "As", "Ga", "Zr", "As", "As", "Ga", "Zr", "Zr", "Zr", "Zr", "Zr", "Zr", "Zr", "Zr", "Zr", "Zr", "Zr", "Zr", "Zr", "Zr", "Zr", "Zr", "Zr", "Zr", "Zr", "Zr", "Zr", "Zr", "Zr", "Zr", "Zr", "Zr", "Zr", "Zr", "Zr", "Zr"], "cartesian_positions_angstrom": [[-3.149, 7.32, -17.717], [0.464, 7.976, -17.103], [-1.52, 2.132, -16.709], [1.807, 1.794, -16.713], [3.536, 7.891, -16.758], [2.249, 5.293, -16.762], [5.388, 5.21, -16.56], [-5.489, 4.926, -16.453], [-0.095, 11.173, -16.227], [-1.31, 5.691, -16.198], [-4.304, 8.897, -15.898], [-3.219, 3.918, -15.474], [0.473, 3.874, -15.424], [-1.612, 8.674, -14.962], [1.21, 9.219, -14.689], [-0.051, 1.549, -14.47], [3.753, 6.14, -14.516], [-3.916, 6.519, -14.349], [1.106, 6.552, -14.131], [2.66, 3.644, -13.703], [6.272, 5.668, -13.561], [3.643, 8.734, -13.482], [-1.431, 3.838, -13.457], [-6.676, 5.718, -13.43], [-1.491, 6.657, -12.696], [-2.94, 9.151, -12.357], [0.473, 2.232, -12.025], [-0.008, 9.144, -11.982], [-4.409, 4.903, -11.713], [0.704, 4.974, -11.66], [5.854, 7.732, -11.559], [-5.101, 7.602, -11.522], [-0.214, 11.818, -11.319], [2.23, 7.261, -11.342], [4.175, 4.721, -9.481], [-2.266, 9.06, -9.698], [0.06, 4.353, -9.348], [-0.069, 10.362, -9.321], [-4.174, 4.45, -9.292], [-2.112, 3.078, -9.3], [2.073, 9.002, -9.33], [2.3, 3.178, -9.299], [4.154, 5.764, -7.297], [-0.019, 5.825, -7.313], [-4.122, 5.861, -7.26], [0.004, 11.763, -7.236], [-2.075, 7.466, -7.481], [-6.229, 7.377, -7.319], [6.237, 7.359, -7.273], [2.075, 7.377, -7.277], [-4.176, 4.429, -5.22], [2.088, 8.96, -5.22], [0.0, 10.334, -5.22], [-2.088, 8.96, -5.22], [0.0, 4.429, -5.22], [-2.088, 3.055, -5.22], [4.176, 4.429, -5.22], [2.088, 3.055, -5.22], [-4.176, 5.803, -3.132], [2.088, 7.381, -3.132], [0.0, 11.708, -3.132], [-2.088, 7.381, -3.132], [0.0, 5.803, -3.132], [6.264, 7.381, -3.132], [4.176, 5.803, -3.132], [-6.264, 7.381, -3.132], [-4.176, 4.429, -1.044], [2.088, 8.96, -1.044], [0.0, 10.334, -1.044], [-2.088, 8.96, -1.044], [0.0, 4.429, -1.044], [-2.088, 3.055, -1.044], [4.176, 4.429, -1.044], [2.088, 3.055, -1.044], [-4.176, 5.803, 1.044], [2.088, 7.381, 1.044], [0.0, 11.708, 1.044], [-2.088, 7.381, 1.044], [0.0, 5.803, 1.044], [6.264, 7.381, 1.044], [4.176, 5.803, 1.044], [-6.264, 7.381, 1.044], [-4.176, 4.429, 3.132], [2.088, 8.96, 3.132], [0.0, 10.334, 3.132], [-2.088, 8.96, 3.132], [0.0, 4.429, 3.132], [-2.088, 3.055, 3.132], [4.176, 4.429, 3.132], [2.088, 3.055, 3.132], [-4.176, 5.803, 5.22], [2.088, 7.381, 5.22], [0.0, 11.708, 5.22], [-2.088, 7.381, 5.22], [0.0, 5.803, 5.22], [6.264, 7.381, 5.22], [4.176, 5.803, 5.22], [-6.264, 7.381, 5.22], [-4.176, 4.233, 7.034], [4.268, 4.509, 7.219], [-2.001, 9.009, 7.255], [2.005, 8.978, 7.273], [0.009, 10.398, 7.404], [0.061, 4.488, 7.461], [2.2, 3.168, 7.44], [-2.163, 2.746, 7.534], [-4.369, 5.906, 8.721], [3.928, 5.644, 9.406], [2.196, 7.684, 9.577], [-1.902, 7.651, 9.534], [-0.7, 2.98, 9.814], [0.345, 5.68, 9.754], [6.258, 6.45, 10.022], [-0.404, 10.289, 10.041], [-7.172, 6.747, 10.182], [2.806, 3.41, 10.049], [-3.348, 4.097, 10.648], [-4.314, 7.013, 11.114], [5.34, 3.992, 11.221], [2.168, 10.235, 11.535], [0.17, 8.054, 11.727], [4.133, 7.35, 11.994], [-1.099, 5.451, 12.113], [1.289, 3.308, 12.308], [7.712, 6.093, 12.534], [-1.614, 2.714, 12.509], [1.656, 6.051, 13.077], [-2.553, 7.463, 13.126], [-6.127, 6.757, 13.172], [-3.93, 4.665, 13.535], [5.299, 5.274, 13.509], [0.474, 9.889, 13.658], [-1.272, 4.062, 14.519], [2.393, 8.235, 14.596], [-4.506, 8.388, 14.72], [5.536, 7.729, 14.892], [-0.863, 8.104, 15.142], [0.541, 2.018, 15.123], [3.555, 5.519, 15.472], [0.607, 5.54, 15.644], [7.078, 5.219, 15.655], [-6.389, 5.29, 15.468], [-2.747, 5.929, 15.944], [-1.139, 3.446, 17.348], [-4.425, 3.503, 17.165], [2.131, 3.581, 17.512], [-2.998, 9.249, 17.324], [0.56, 9.426, 17.656], [-0.975, 6.821, 18.112], [-4.821, 6.762, 17.749], [2.127, 6.869, 18.094], [5.322, 6.714, 17.882], [0.404, 0.762, 18.035], [0.401, 4.812, 19.954], [-2.801, 4.809, 19.561], [3.647, 4.878, 20.03], [-1.577, 10.639, 19.687], [-5.85, 4.731, 19.71], [0.471, 8.26, 20.667], [-3.015, 8.018, 20.132], [3.834, 8.042, 20.537], [-1.283, 2.007, 20.293], [2.095, 2.093, 20.299]]}, "structure_relaxed_in_r2scan": {"lattice_angstrom": [[8.351, 5.905, 0.0], [-8.351, 5.905, 0.0], [-4.795, -1.685, 39.223]], "species": ["Zr", "Zr", "Zr", "Zr", "Zr", "Zr", "Zr", "Zr", "Zr", "Zr", "Ga", "As", "As", "Zr", "As", "Ga", "As", "Zr", "Zr", "Zr", "Zr", "Zr", "Zr", "Zr", "Sb", "Ga", "Ga", "Zr", "Ga", "Ga", "Sb", "Sb", "Ga", "Sb", "As", "Ga", "As", "As", "As", "Ga", "Ga", "Ga", "Ga", "Ga", "Ga", "Ga", "Sb", "Sb", "Sb", "Sb", "As", "Ga", "As", "Ga", "As", "Ga", "As", "Ga", "Ga", "Sb", "Ga", "Sb", "Ga", "Sb", "Ga", "Sb", "As", "Ga", "As", "Ga", "As", "Ga", "As", "Ga", "Ga", "Sb", "Ga", "Sb", "Ga", "Sb", "Ga", "Sb", "As", "Ga", "As", "Ga", "As", "Ga", "As", "Ga", "Ga", "Sb", "Ga", "Sb", "Ga", "Sb", "Ga", "Sb", "As", "As", "Ga", "Ga", "As", "As", "Ga", "Ga", "Ga", "Ga", "Sb", "Sb", "Zr", "Ga", "Ga", "Ga", "Sb", "As", "Sb", "Zr", "Zr", "Zr", "Zr", "Zr", "Zr", "Zr", "Zr", "Ga", "Ga", "As", "Ga", "Zr", "As", "As", "Ga", "Zr", "Zr", "Zr", "Zr", "Zr", "Zr", "Zr", "Zr", "Zr", "Zr", "Zr", "Zr", "Zr", "Zr", "Zr", "Zr", "Zr", "Zr", "Zr", "Zr", "Zr", "Zr", "Zr", "Zr", "Zr", "Zr", "Zr", "Zr", "Zr", "Zr"], "cartesian_positions_angstrom": [[-3.129, 7.279, -17.754], [0.45, 7.938, -17.15], [-1.473, 2.151, -16.71], [1.762, 1.824, -16.724], [3.478, 7.92, -16.75], [2.299, 5.238, -16.796], [5.42, 5.17, -16.588], [-5.497, 4.956, -16.542], [-0.138, 11.191, -16.171], [-1.297, 5.651, -16.359], [-4.274, 8.809, -15.875], [-3.215, 3.949, -15.491], [0.47, 3.934, -15.419], [-1.591, 8.575, -14.93], [1.238, 9.194, -14.772], [-0.025, 1.607, -14.442], [3.74, 6.128, -14.548], [-3.874, 6.467, -14.278], [1.076, 6.519, -14.145], [2.656, 3.597, -13.718], [6.264, 5.716, -13.607], [3.656, 8.741, -13.546], [-1.412, 3.936, -13.465], [-6.632, 5.702, -13.485], [-1.498, 6.722, -12.562], [-2.958, 9.236, -12.344], [0.525, 2.26, -12.043], [0.035, 9.164, -12.05], [-4.461, 4.85, -11.708], [0.681, 5.001, -11.655], [5.869, 7.801, -11.611], [-5.084, 7.62, -11.495], [-0.225, 11.84, -11.369], [2.248, 7.285, -11.391], [4.172, 4.764, -9.463], [-2.263, 9.108, -9.718], [0.084, 4.347, -9.332], [-0.059, 10.375, -9.36], [-4.192, 4.415, -9.288], [-2.099, 3.08, -9.313], [2.053, 8.967, -9.323], [2.336, 3.184, -9.235], [4.158, 5.778, -7.276], [-0.041, 5.83, -7.304], [-4.121, 5.852, -7.266], [-0.006, 11.75, -7.239], [-2.088, 7.481, -7.505], [-6.235, 7.357, -7.302], [6.241, 7.364, -7.281], [2.064, 7.366, -7.263], [-4.176, 4.429, -5.22], [2.088, 8.96, -5.22], [0.0, 10.334, -5.22], [-2.088, 8.96, -5.22], [0.0, 4.429, -5.22], [-2.088, 3.055, -5.22], [4.176, 4.429, -5.22], [2.088, 3.055, -5.22], [-4.176, 5.803, -3.132], [2.088, 7.381, -3.132], [0.0, 11.708, -3.132], [-2.088, 7.381, -3.132], [0.0, 5.803, -3.132], [6.264, 7.381, -3.132], [4.176, 5.803, -3.132], [-6.264, 7.381, -3.132], [-4.176, 4.429, -1.044], [2.088, 8.96, -1.044], [0.0, 10.334, -1.044], [-2.088, 8.96, -1.044], [0.0, 4.429, -1.044], [-2.088, 3.055, -1.044], [4.176, 4.429, -1.044], [2.088, 3.055, -1.044], [-4.176, 5.803, 1.044], [2.088, 7.381, 1.044], [0.0, 11.708, 1.044], [-2.088, 7.381, 1.044], [0.0, 5.803, 1.044], [6.264, 7.381, 1.044], [4.176, 5.803, 1.044], [-6.264, 7.381, 1.044], [-4.176, 4.429, 3.132], [2.088, 8.96, 3.132], [0.0, 10.334, 3.132], [-2.088, 8.96, 3.132], [0.0, 4.429, 3.132], [-2.088, 3.055, 3.132], [4.176, 4.429, 3.132], [2.088, 3.055, 3.132], [-4.176, 5.803, 5.22], [2.088, 7.381, 5.22], [0.0, 11.708, 5.22], [-2.088, 7.381, 5.22], [0.0, 5.803, 5.22], [6.264, 7.381, 5.22], [4.176, 5.803, 5.22], [-6.264, 7.381, 5.22], [-4.166, 4.214, 7.038], [4.226, 4.479, 7.171], [-2.014, 9.065, 7.192], [2.012, 8.956, 7.282], [0.028, 10.399, 7.387], [0.054, 4.5, 7.484], [2.163, 3.125, 7.475], [-2.155, 2.727, 7.576], [-4.367, 5.913, 8.701], [4.009, 5.606, 9.357], [2.229, 7.644, 9.592], [-1.962, 7.69, 9.426], [-0.626, 2.969, 9.851], [0.142, 5.769, 9.785], [6.302, 6.434, 10.008], [-0.39, 10.272, 10.0], [-7.129, 6.714, 10.262], [2.863, 3.426, 10.058], [-3.213, 4.139, 10.712], [-4.266, 6.982, 11.104], [5.366, 3.938, 11.23], [2.225, 10.137, 11.524], [0.11, 8.018, 11.687], [4.17, 7.335, 12.027], [-0.951, 5.35, 12.384], [1.382, 3.198, 12.3], [7.724, 6.032, 12.551], [-1.527, 2.66, 12.624], [1.714, 5.992, 13.006], [-2.432, 7.462, 13.114], [-6.081, 6.648, 13.187], [-3.952, 4.592, 13.574], [5.302, 5.167, 13.51], [0.468, 9.82, 13.631], [-1.433, 3.969, 14.732], [2.438, 8.177, 14.564], [-4.45, 8.427, 14.643], [5.512, 7.599, 14.882], [-0.747, 8.055, 15.227], [0.544, 2.026, 15.087], [3.572, 5.499, 15.521], [0.661, 5.39, 15.569], [7.11, 5.202, 15.648], [-6.426, 5.223, 15.527], [-2.728, 6.017, 15.892], [-1.086, 3.374, 17.442], [-4.306, 3.544, 17.09], [2.162, 3.595, 17.505], [-2.942, 9.17, 17.304], [0.446, 9.441, 17.734], [-0.92, 6.717, 18.07], [-4.819, 6.75, 17.712], [2.162, 6.916, 18.004], [5.3, 6.698, 17.932], [0.414, 0.77, 18.061], [0.412, 4.749, 19.981], [-2.782, 4.758, 19.59], [3.649, 4.855, 20.073], [-1.6, 10.628, 19.762], [-5.885, 4.727, 19.634], [0.466, 8.196, 20.652], [-2.927, 7.94, 20.095], [3.844, 8.057, 20.453], [-1.331, 1.935, 20.325], [2.14, 2.096, 20.248]]}}, {"contact_face": "(0001)", "contact_strains_percent": [2.4, -4.0], "area_angstrom2": 98.6, "formula": "As28Ga51Sb24Zr63", "electron_barrier_eV": 0.1, "hole_barrier_eV": 0.31, "interface_energy_J_per_m2": -1.25, "rough_electron_barriers_at_the_semiconductors_upper_and_lower_faces_from_the_field_in_its_middle_eV": [0.27, -0.06], "depth_of_the_deepest_atom_whose_bonding_differs_from_the_bulks_angstrom": 4.1, "k_mesh": [4, 2, 1], "largest_force_eV_per_angstrom": 0.091, "relaxation_settled": true, "thickest_mixed_layer_angstrom": 3.4, "contact_atoms": 63, "contact_atoms_over_3.6_angstrom_from_the_semiconductors": 22, "structure_from_the_learned_potential": {"lattice_angstrom": [[8.351, 0.0, 0.0], [0.0, 11.811, 0.0], [2.493, -2.282, 39.854]], "species": ["Zr", "Zr", "Zr", "Zr", "Zr", "Zr", "Zr", "Zr", "Zr", "Zr", "Zr", "As", "As", "Ga", "As", "Ga", "Ga", "Zr", "Zr", "Zr", "Zr", "Zr", "Zr", "Zr", "Zr", "Ga", "Ga", "As", "Ga", "Zr", "Sb", "Ga", "Sb", "Sb", "Ga", "Ga", "As", "As", "Ga", "Ga", "Sb", "As", "Ga", "As", "Ga", "Ga", "Ga", "Ga", "Sb", "Sb", "Sb", "Sb", "As", "Ga", "As", "Ga", "As", "Ga", "As", "Ga", "Ga", "Sb", "Ga", "Sb", "Ga", "Sb", "Ga", "Sb", "As", "Ga", "As", "Ga", "As", "Ga", "As", "Ga", "Ga", "Sb", "Ga", "Sb", "Ga", "Sb", "Ga", "Sb", "As", "Ga", "As", "Ga", "As", "Ga", "As", "Ga", "Ga", "Sb", "Ga", "Sb", "Ga", "Sb", "Ga", "Sb", "As", "As", "As", "As", "Ga", "Ga", "Ga", "Ga", "Ga", "Sb", "Ga", "Ga", "Ga", "Sb", "Ga", "Sb", "Zr", "Ga", "Sb", "Zr", "Zr", "Zr", "Zr", "Zr", "Zr", "Zr", "Zr", "Zr", "Ga", "As", "As", "As", "As", "Zr", "Zr", "Zr", "Zr", "Zr", "Zr", "Zr", "Zr", "Zr", "Zr", "Zr", "Zr", "Zr", "Zr", "Zr", "Zr", "Zr", "Zr", "Zr", "Zr", "Zr", "Zr", "Zr", "Zr", "Zr", "Zr", "Zr", "Zr", "Zr", "Zr", "Zr", "Zr", "Zr"], "cartesian_positions_angstrom": [[3.649, 4.771, -17.447], [-0.281, 12.008, -17.399], [1.49, 6.956, -17.328], [5.114, 11.189, -17.327], [4.444, 7.942, -17.245], [2.118, 10.074, -17.258], [6.604, 5.718, -17.21], [2.559, 1.635, -16.878], [5.878, 2.4, -17.003], [0.592, 4.001, -16.869], [7.545, 8.943, -16.591], [3.366, 11.498, -15.348], [8.281, 1.831, -15.32], [3.77, 3.432, -15.111], [6.042, 7.239, -14.968], [6.738, 11.046, -15.011], [1.596, 8.569, -14.897], [3.483, 6.29, -14.671], [0.211, 6.184, -14.459], [6.447, 3.974, -14.458], [4.487, 9.482, -14.098], [1.07, 11.338, -14.117], [4.404, 1.303, -13.543], [1.38, 3.182, -13.58], [7.467, 8.808, -13.008], [6.321, 5.886, -12.572], [6.397, 11.316, -12.503], [2.092, 5.511, -12.491], [4.268, 4.062, -12.439], [2.117, 8.235, -12.222], [6.909, 2.185, -12.099], [3.752, 10.832, -11.704], [4.963, 7.872, -11.547], [2.101, 1.202, -11.592], [0.485, 10.733, -11.453], [0.137, 6.556, -11.174], [4.212, 4.365, -9.679], [0.014, 4.608, -9.478], [6.335, 3.103, -9.625], [2.081, 3.11, -9.528], [2.097, 8.843, -9.425], [4.201, 10.484, -9.213], [6.161, 8.974, -9.412], [8.257, 10.332, -9.13], [4.248, 5.632, -7.442], [8.309, 5.762, -7.302], [8.344, 11.817, -7.173], [4.173, 11.862, -7.195], [6.287, 1.581, -7.421], [2.059, 1.566, -7.363], [6.24, 7.346, -7.348], [2.14, 7.201, -7.167], [0.0, 10.334, -5.22], [6.264, 8.96, -5.22], [0.0, 4.429, -5.22], [6.264, 3.055, -5.22], [4.176, 10.334, -5.22], [2.088, 8.96, -5.22], [4.176, 4.429, -5.22], [2.088, 3.055, -5.22], [0.0, 11.708, -3.132], [6.264, 7.381, -3.132], [0.0, 5.803, -3.132], [6.264, 1.476, -3.132], [4.176, 11.708, -3.132], [2.088, 7.381, -3.132], [4.176, 5.803, -3.132], [2.088, 1.476, -3.132], [0.0, 10.334, -1.044], [6.264, 8.96, -1.044], [0.0, 4.429, -1.044], [6.264, 3.055, -1.044], [4.176, 10.334, -1.044], [2.088, 8.96, -1.044], [4.176, 4.429, -1.044], [2.088, 3.055, -1.044], [0.0, 11.708, 1.044], [6.264, 7.381, 1.044], [0.0, 5.803, 1.044], [6.264, 1.476, 1.044], [4.176, 11.708, 1.044], [2.088, 7.381, 1.044], [4.176, 5.803, 1.044], [2.088, 1.476, 1.044], [0.0, 10.334, 3.132], [6.264, 8.96, 3.132], [0.0, 4.429, 3.132], [6.264, 3.055, 3.132], [4.176, 10.334, 3.132], [2.088, 8.96, 3.132], [4.176, 4.429, 3.132], [2.088, 3.055, 3.132], [0.0, 11.708, 5.22], [6.264, 7.381, 5.22], [0.0, 5.803, 5.22], [6.264, 1.476, 5.22], [4.176, 11.708, 5.22], [2.088, 7.381, 5.22], [4.176, 5.803, 5.22], [2.088, 1.476, 5.22], [4.005, 10.232, 7.115], [8.202, 10.287, 7.229], [4.198, 4.512, 7.301], [0.076, 4.383, 7.329], [6.136, 9.011, 7.217], [2.182, 3.042, 7.393], [1.98, 8.774, 7.419], [6.182, 2.911, 7.569], [4.413, 11.714, 8.94], [6.387, 7.003, 8.96], [7.245, 11.186, 9.325], [3.496, 2.458, 9.557], [0.371, 5.536, 9.582], [0.376, 1.801, 9.686], [3.898, 5.319, 9.756], [3.158, 7.947, 9.841], [0.305, 8.69, 9.793], [6.376, 4.127, 9.868], [1.854, 11.118, 10.071], [5.86, 1.401, 10.552], [5.7, 9.317, 10.791], [-0.086, 3.582, 11.873], [6.901, 6.378, 11.759], [1.777, 6.266, 12.004], [2.884, 1.03, 12.158], [4.8, 4.033, 12.128], [7.918, 11.495, 12.171], [2.635, 9.476, 12.336], [4.382, 7.206, 12.532], [8.201, 8.683, 12.495], [4.967, 11.127, 12.647], [2.328, 3.5, 12.96], [6.542, 2.059, 13.162], [5.842, 9.009, 14.19], [0.926, 1.664, 14.62], [8.143, 6.971, 14.76], [4.146, 2.59, 14.9], [3.406, 11.185, 14.964], [0.537, 10.263, 14.826], [2.76, 7.991, 14.942], [7.168, 3.939, 14.974], [5.074, 5.918, 14.892], [6.418, 0.214, 15.091], [1.939, 4.937, 15.108], [0.817, 3.414, 17.452], [6.079, 2.35, 17.502], [2.995, 1.286, 17.484], [1.56, 6.738, 17.602], [6.951, 5.712, 17.479], [3.894, 4.539, 17.466], [2.307, 9.838, 17.619], [7.556, 8.91, 17.23], [4.627, 7.825, 17.313], [0.062, 0.266, 17.481], [5.281, 10.963, 17.592], [7.277, 3.809, 19.957], [4.129, 2.634, 20.058], [1.112, 1.537, 20.161], [8.07, 7.045, 20.126], [5.025, 5.915, 19.973], [1.913, 4.817, 20.14], [0.364, 10.196, 19.951], [5.639, 9.131, 20.018], [2.682, 7.86, 20.177], [6.494, 0.434, 20.212], [3.444, 11.351, 20.167]]}, "structure_relaxed_in_r2scan": {"lattice_angstrom": [[8.351, 0.0, 0.0], [0.0, 11.811, 0.0], [2.545, -2.379, 39.84]], "species": ["Zr", "Zr", "Zr", "Zr", "Zr", "Zr", "Zr", "Zr", "Zr", "Zr", "Zr", "As", "As", "Ga", "As", "Ga", "Ga", "Zr", "Zr", "Zr", "Zr", "Zr", "Zr", "Zr", "Zr", "Ga", "Ga", "As", "Ga", "Zr", "Sb", "Ga", "Sb", "Sb", "Ga", "Ga", "As", "As", "Ga", "Ga", "Sb", "As", "Ga", "As", "Ga", "Ga", "Ga", "Ga", "Sb", "Sb", "Sb", "Sb", "As", "Ga", "As", "Ga", "As", "Ga", "As", "Ga", "Ga", "Sb", "Ga", "Sb", "Ga", "Sb", "Ga", "Sb", "As", "Ga", "As", "Ga", "As", "Ga", "As", "Ga", "Ga", "Sb", "Ga", "Sb", "Ga", "Sb", "Ga", "Sb", "As", "Ga", "As", "Ga", "As", "Ga", "As", "Ga", "Ga", "Sb", "Ga", "Sb", "Ga", "Sb", "Ga", "Sb", "As", "As", "As", "As", "Ga", "Ga", "Ga", "Ga", "Ga", "Sb", "Ga", "Ga", "Ga", "Sb", "Ga", "Sb", "Zr", "Ga", "Sb", "Zr", "Zr", "Zr", "Zr", "Zr", "Zr", "Zr", "Zr", "Zr", "Ga", "As", "As", "As", "As", "Zr", "Zr", "Zr", "Zr", "Zr", "Zr", "Zr", "Zr", "Zr", "Zr", "Zr", "Zr", "Zr", "Zr", "Zr", "Zr", "Zr", "Zr", "Zr", "Zr", "Zr", "Zr", "Zr", "Zr", "Zr", "Zr", "Zr", "Zr", "Zr", "Zr", "Zr", "Zr", "Zr"], "cartesian_positions_angstrom": [[3.652, 4.833, -17.469], [-0.244, 12.035, -17.484], [1.485, 6.97, -17.352], [5.125, 11.232, -17.349], [4.438, 7.919, -17.29], [2.085, 10.048, -17.32], [6.619, 5.673, -17.242], [2.626, 1.611, -16.9], [5.964, 2.4, -17.016], [0.654, 4.018, -16.853], [7.52, 8.997, -16.572], [3.351, 11.39, -15.399], [8.396, 1.784, -15.365], [3.896, 3.406, -15.181], [6.043, 7.263, -15.032], [6.696, 11.193, -15.038], [1.614, 8.567, -14.918], [3.477, 6.288, -14.706], [0.198, 6.171, -14.469], [6.606, 3.917, -14.499], [4.506, 9.447, -14.09], [1.093, 11.314, -14.123], [4.391, 1.22, -13.65], [1.506, 3.18, -13.683], [7.479, 8.788, -13.078], [6.321, 5.851, -12.608], [6.39, 11.31, -12.524], [2.094, 5.503, -12.524], [4.309, 3.996, -12.608], [2.133, 8.235, -12.215], [6.821, 2.177, -12.075], [3.709, 10.854, -11.71], [4.991, 7.86, -11.582], [2.094, 1.246, -11.617], [0.504, 10.718, -11.464], [0.201, 6.539, -11.142], [4.183, 4.468, -9.69], [-0.006, 4.587, -9.479], [6.267, 3.133, -9.613], [2.097, 3.129, -9.52], [2.064, 8.772, -9.416], [4.146, 10.466, -9.214], [6.116, 8.936, -9.404], [8.244, 10.295, -9.136], [4.241, 5.601, -7.434], [8.309, 5.759, -7.304], [8.328, 11.809, -7.19], [4.172, 11.86, -7.198], [6.28, 1.587, -7.422], [2.051, 1.566, -7.366], [6.221, 7.332, -7.331], [2.144, 7.18, -7.139], [0.0, 10.334, -5.22], [6.264, 8.96, -5.22], [0.0, 4.429, -5.22], [6.264, 3.055, -5.22], [4.176, 10.334, -5.22], [2.088, 8.96, -5.22], [4.176, 4.429, -5.22], [2.088, 3.055, -5.22], [0.0, 11.708, -3.132], [6.264, 7.381, -3.132], [0.0, 5.803, -3.132], [6.264, 1.476, -3.132], [4.176, 11.708, -3.132], [2.088, 7.381, -3.132], [4.176, 5.803, -3.132], [2.088, 1.476, -3.132], [0.0, 10.334, -1.044], [6.264, 8.96, -1.044], [0.0, 4.429, -1.044], [6.264, 3.055, -1.044], [4.176, 10.334, -1.044], [2.088, 8.96, -1.044], [4.176, 4.429, -1.044], [2.088, 3.055, -1.044], [0.0, 11.708, 1.044], [6.264, 7.381, 1.044], [0.0, 5.803, 1.044], [6.264, 1.476, 1.044], [4.176, 11.708, 1.044], [2.088, 7.381, 1.044], [4.176, 5.803, 1.044], [2.088, 1.476, 1.044], [0.0, 10.334, 3.132], [6.264, 8.96, 3.132], [0.0, 4.429, 3.132], [6.264, 3.055, 3.132], [4.176, 10.334, 3.132], [2.088, 8.96, 3.132], [4.176, 4.429, 3.132], [2.088, 3.055, 3.132], [0.0, 11.708, 5.22], [6.264, 7.381, 5.22], [0.0, 5.803, 5.22], [6.264, 1.476, 5.22], [4.176, 11.708, 5.22], [2.088, 7.381, 5.22], [4.176, 5.803, 5.22], [2.088, 1.476, 5.22], [4.031, 10.216, 7.108], [8.188, 10.286, 7.236], [4.143, 4.533, 7.28], [0.076, 4.376, 7.306], [6.153, 8.964, 7.245], [2.189, 3.026, 7.377], [1.99, 8.783, 7.43], [6.206, 2.97, 7.582], [4.332, 11.748, 8.956], [6.298, 6.924, 9.031], [7.203, 11.191, 9.328], [3.41, 2.472, 9.677], [0.433, 5.535, 9.578], [0.44, 1.786, 9.779], [3.446, 5.183, 9.714], [3.205, 7.969, 9.908], [0.243, 8.659, 9.769], [6.416, 4.165, 9.96], [1.841, 11.052, 10.097], [5.866, 1.424, 10.565], [5.724, 9.303, 10.845], [-0.057, 3.565, 11.968], [6.941, 6.366, 11.855], [1.816, 6.245, 11.981], [2.833, 1.003, 12.198], [4.786, 4.075, 12.172], [7.922, 11.52, 12.176], [2.644, 9.475, 12.396], [4.397, 7.19, 12.564], [8.181, 8.734, 12.497], [4.967, 11.145, 12.648], [2.342, 3.464, 13.019], [6.493, 2.071, 13.168], [5.888, 9.032, 14.159], [0.942, 1.638, 14.686], [8.193, 7.035, 14.79], [4.163, 2.617, 14.925], [3.463, 11.094, 15.043], [0.574, 10.284, 14.887], [2.765, 8.037, 15.008], [7.178, 3.94, 14.997], [5.104, 5.925, 14.917], [6.428, 0.241, 15.112], [1.933, 4.948, 15.128], [0.906, 3.36, 17.42], [6.106, 2.292, 17.483], [3.007, 1.247, 17.409], [1.581, 6.725, 17.595], [7.031, 5.715, 17.473], [3.969, 4.554, 17.457], [2.316, 9.829, 17.71], [7.563, 8.85, 17.266], [4.674, 7.851, 17.261], [0.094, 0.268, 17.468], [5.322, 10.919, 17.57], [7.309, 3.787, 19.876], [4.113, 2.652, 20.036], [1.169, 1.495, 20.092], [8.106, 7.048, 20.126], [5.095, 5.926, 19.932], [1.918, 4.853, 20.168], [0.34, 10.208, 19.97], [5.609, 9.148, 20.009], [2.714, 7.792, 20.165], [6.54, 0.431, 20.232], [3.54, 11.446, 20.188]]}}], "notes_on_the_results": {"notes": ["in cell 1 the two interfaces together are rich in the semiconductor's anions, as the search could choose among a face's endings and add atoms; a real contact with fewer to draw on could have another barrier", "at electron barriers under 0.19 eV the Fermi level is inside r²SCAN's own conduction band, whose electrons may hold the barrier up", "in all of its cells the two crystals have mixed, so the interface isn't abrupt: the barrier there is that of the mixed layer found, and not of the contact's own crystal and face, and the interface energy includes the heat of that reaction, as far as this thin cell and short search let it go", "the search could add or remove atoms at the chemical potentials given, as if from a reservoir, and the interface energy includes what that gained; had the two crystals been their only source, with pure elements left over or the alloy's proportions shifted, the same cells would give −1.46 J/m², or less if those elements reacted in turn", "in cell 2 the thin contact has sheared, changed its structure or lost its order, as most atoms in its middle have left its crystal's sites, and the interface energy includes what that gained"]}, "run_times": ["structure search with the learned potential PET-MAD, 7 runs (81 to 166 atoms): 390 to 917 s each on 16 vCPUs (AMD EPYC, Intel Xeon).", "r²SCAN relaxation in our DFT code, 2 runs (125 to 163 atoms): 642 to 1,053 s each on 16 vCPUs (Intel Xeon).", "r²SCAN single point in our DFT code (125 atoms): 328 s on 60 vCPUs (AMD EPYC).", "r²SCAN relaxation in our DFT code, 2 runs (165 to 166 atoms): 651 to 816 s each on 60 vCPUs (AMD EPYC, Intel Xeon).", "r²SCAN single point in our DFT code, 3 runs (163 to 166 atoms): 131 to 309 s each on 60 vCPUs (AMD EPYC, Intel Xeon)."]}